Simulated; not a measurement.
{"formula": "WMo2Se2S4", "space_group": "P3m1", "property": "spontaneous polarisation and its reversal", "method": {"name": "r²SCAN+rVV10, with a search for a non-polar structure from which the Berry phase could be followed, at 0 K", "program": "The DFT code, with our own scripts for that search", "known_error": "In our tests on eight crystals a second program repeated the reference's energy within about 4 meV per atom, but those references all had sound paths to their crystals, and lay less than 200 meV per atom above them."}, "notes": ["The reference was relaxed with its symmetry held, and is given with its own axes, origin and order of sites.", "References were sought only in the crystal's primitive cell. An antipolar order that needs a larger cell wasn't tried, and could lie far lower, even below the crystal.", "The values leave out spin–orbit coupling.", "The remaining notes are on the crystal's structure and ground state.", "With spin–orbit coupling a gap in r²SCAN+rVV10 is usually too narrow, so it needn't be nearer the real one than the gap without."], "caution": "Some of these results are doubtful; see the notes after them.", "values": {"spontaneous_polarisation_μC_per_cm2": null, "switching_barrier_upper_bound_meV_per_atom": null, "polar_well_depth_upper_bound_meV_per_atom": null, "ideal_switching_field_upper_bound_MV_per_cm": null, "reference_energy_above_the_crystal_meV_per_atom": 84.1, "reference_structure": {"space_group": "R-3m", "cell": {"a": 3.205, "c": 57.319}, "sites": [["W", "3a", 0, 0, 0], ["Mo", "6c", 0, 0, 0.4458], ["Se", "6c", 0, 0, 0.3636], ["S", "6c", 0, 0, 0.1939], ["S", "6c", 0, 0, 0.2478]]}}, "structure": {"cell": {"a": 3.214, "c": 19.592}, "sites": [["W", "1a", 0, 0, 0], ["Mo", "1a", 0, 0, 0.3573], ["Mo", "1b", "1/3", "2/3", 0.6729], ["Se", "1b", "1/3", "2/3", 0.0866], ["Se", "1b", "1/3", "2/3", 0.9134], ["S", "1a", 0, 0, 0.5942], ["S", "1a", 0, 0, 0.7517], ["S", "1b", "1/3", "2/3", 0.2786], ["S", "1b", "1/3", "2/3", 0.436]], "relaxed_in": "r²SCAN+rVV10", "starting_structure": "a calculated one from the Alexandria database"}, "ground_state": {"method": "r²SCAN+rVV10", "program": "dft", "energy_above_hull_meV_per_atom": 41, "magnetic_order": "none"}, "notes_on_the_results": {"notes": ["No polarisation or barrier is given. The reference is a non-polar structure halfway to the reversed crystal, but it has no gap, or one under 0.15 eV, in r²SCAN+rVV10 (whose gaps are usually too narrow). Each atom is taken straight to a nearby place of its kind in the reversed copy, so routes on which a group turns far, and most on which layers slide, aren't tried.", "With no path to it, a reference this high says little of how firmly the crystal is polar, and no depth is given for the polar well.", "The remaining notes are on the crystal's structure and ground state.", "Another structure of this formula, one from the Materials Project in space group P3m1 too but with its atoms arranged differently, lies 6 meV per atom below the crystal.", "At its size, the gap in r²SCAN+rVV10 is typically 20 to 40% too narrow, by our tests, and can be under half the real one."]}, "run_times": {"this_property": ["r²SCAN+rVV10 relaxation, 3 runs (9 atoms): from 18 s (126 k-points, 11 steps) to 30 s (540 k-points, 4 steps) on 16 vCPUs, summing to 78 s."]}}